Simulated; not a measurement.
{"formula": "K2RuO4", "space_group": "Pnma", "property": "effective masses", "method": {"name": "r²SCAN without spin–orbit coupling or phonons, as the bare bands' conductivity masses, averaged over each edge's carriers at 300 K", "program": "The DFT code and BoltzTraP2 26.3.1", "known_error": "We have no test on magnets or on bands as narrow as its electrons' and holes', whose masses depend strongly on the functional, and whose real carriers often hop as small polarons."}, "notes": ["A carrier's mass is the harmonic mean over directions.", "The distance to the next band is the least at one k-point, among the states within 0.1 eV of the edge.", "The masses are averaged over magnetic domains.", "The moments are held in their order, which a real crystal may have lost at 300 K. Another order, even of nearly the same energy, can halve or double a heavy mass.", "Values are capped at 50 mₑ. A heavier mass is only rough, and the interpolation's noise can make it far too light.", "The remaining notes are on the crystal's structure and ground state.", "r²SCAN can choose the wrong magnetic order, or give one to a crystal that really has none."], "caution": "Some of these results are doubtful; see the notes after them.", "structure": {"cell": {"a": 7.75, "b": 6.07, "c": 10.66}, "sites": [["K", "4c", 0, 0.25, 0.2065], ["K", "4c", 0.1525, 0.25, 0.5677], ["Ru", "4c", 0.2117, 0.25, 0.9202], ["O", "4c", 0.3173, 0.25, 0.069], ["O", "4c", 0.4861, 0.25, 0.5644], ["O", "8d", 0.212, 0.5129, 0.3408]], "relaxed_in": "r²SCAN", "starting_structure": "a calculated one from the Materials Project"}, "values": {"electron_mass_mₑ": 42, "electron_masses_by_direction_mₑ": {"along a": 24, "along b": "over 50", "along c": "over 50"}, "electron_density_of_states_mass_mₑ": 18, "effective_density_of_conduction_states_at_300_K_per_cm3": 1.9e+21, "distance_to_the_next_conduction_band_of_its_spin_eV": 0.0, "hole_mass_mₑ": "over 50", "hole_masses_by_direction_mₑ": {"along b": 38, "along c": "over 50", "along a": "over 50"}, "hole_density_of_states_mass_mₑ": 20, "effective_density_of_valence_states_at_300_K_per_cm3": 2.2e+21, "distance_to_the_next_valence_band_of_its_spin_eV": 0.0}, "ground_state": {"method": "r²SCAN", "program": "dft", "energy_above_hull_meV_per_atom": 33, "magnetic_order": "antiferromagnetic"}, "notes_on_the_results": {"notes": ["Electrons: 23.6 mₑ along a, 59 along b and 81 along c, with a harmonic mean of 41.8. Their density-of-states mass, with all bands and valleys, is 17.7 mₑ. At the edge's own wavevector, the next band of its spin lies 0.04 eV higher. Among the states within 0.1 eV of the edge, that vertical distance falls to zero.", "Holes: 38.3 mₑ along b, 54 along c and 91 along a, with a harmonic mean of 54. Their density-of-states mass, with all bands and valleys, is 19.6 mₑ. At the edge's own wavevector, the next band of its spin lies 0.02 eV lower. Among the states within 0.1 eV of the edge, that vertical distance falls to zero.", "The gap of these bands, 1.34 eV, is well under HSE06's, 2.66, so their edges may be other states than the real ones, or have other shapes.", "The magnetic cell is twice as large as the crystal's primitive cell. That folds the bands, so the next band can be the same one, brought from another wavevector.", "The interpolation failed our checks on a uniform k-mesh of 60 points, so these masses are from one of 160, with any finer points near the band edges.", "The remaining notes are on the crystal's structure and ground state.", "The crystal lies 33 meV per atom above another structure of this formula, one built by analogy with a form of Na₂RuO₄, in space group P2_1/c.", "Without a U, the gap in r²SCAN of a compound with moments on an open d shell can be several times too narrow.", "The ground state leaves out spin–orbit coupling, which is strong on Ru, and can change or remove the moments, and with them the order and any gap."]}, "run_times": {"this_property": ["r²SCAN single point with band energies, 10 runs (56 atoms, 48 k-points, spin-polarised): from 35 s (bands at 5 k-points) to 7.7 min (bands at 320 k-points) on 16 vCPUs (AMD EPYC), summing to 40 min.", "BoltzTraP2, band interpolation and Boltzmann transport, 2 runs (56 atoms, 32 bands): 6 s (27 irreducible k-points) and 8 s (330 irreducible k-points) on 4 vCPUs (AMD EPYC).", "Together these used 11 vCPU-hours."]}}